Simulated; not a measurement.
{"series": "Permittivity and gap: a (001) superlattice of rock-salt MgO and ZnO, stress-free", "what_changes": "the number of planes of each", "about": "These values are gathered from the members' own records, and the series may have further members that aren't given here. A pair of members is compared in the methods that have both. The methods disagree on it if two put it in opposite orders, each by more than any stated margin, and it's otherwise too close to tell if one is within that margin. Signs are counted likewise. A percentage is null where the mean size is within the margin. Agreement between methods doesn't show that they're right.", "quantities": [{"quantity": "1000 over the mean static permittivity", "methods_and_checks": [{"for": ["MgO alone"], "about": "DFT in VASP at 0 K, in small ordered cells, from structures that the learned potential PET-MAD proposed. Each functional has its own relaxations. Of the checks against measurements that bear on such cells, r²SCAN+rVV10 passed 2 and missed none, as the members' records say. Measured films of about Mg₁₃Be₃O₁₆ have a permittivity of 18 (Lee and others), nearly twice MgO's, which this method misses: r²SCAN+rVV10 gives about 9.6, against MgO's 9.5."}, {"for": ["3 and 1", "2 and 1", "1 and 1", "2 and 2"], "about": "DFT in VASP at 0 K, in small ordered cells, from structures that the learned potential PET-MAD proposed. Each functional has its own relaxations. Of the checks against measurements that bear on such cells, r²SCAN+rVV10 passed 2 and missed none, as the members' records say. None was of a superlattice. Measured films of about Mg₁₃Be₃O₁₆ have a permittivity of 18 (Lee and others), nearly twice MgO's, which this method misses: r²SCAN+rVV10 gives about 9.6, against MgO's 9.5."}], "members": [{"member": "MgO alone", "r²SCAN+rVV10": 105.7, "PBEsol": 99.1, "LDA": 106.3}, {"member": "3 and 1", "r²SCAN+rVV10": 85.5, "PBEsol": 77.9, "LDA": 83.8}, {"member": "2 and 1", "r²SCAN+rVV10": 78.7, "PBEsol": 71.9, "LDA": 77.4}, {"member": "1 and 1", "r²SCAN+rVV10": 68.2, "PBEsol": 61.0, "LDA": 65.8}, {"member": "2 and 2", "r²SCAN+rVV10": 68.8, "PBEsol": 61.7, "LDA": 66.6}], "agreement": {"margin": 0.8, "all methods": {"on_each_member's_sign": {"agree": 5, "disagree": 0}, "on_each_pair's_order": {"agree": 9, "disagree": 0, "too_close_to_tell": 1}}, "PBEsol against r²SCAN+rVV10": {"on_each_member's_sign": {"agree": 5, "disagree": 0}, "on_each_pair's_order": {"agree": 9, "disagree": 0, "too_close_to_tell": 1}, "mean_difference": -7.06, "mean_absolute_difference_as_percent_of_the_mean_size": 8.7, "mean_absolute_difference_in_changes_between_members_as_percent_of_their_mean_size": 2.6}, "LDA against r²SCAN+rVV10": {"on_each_member's_sign": {"agree": 5, "disagree": 0}, "on_each_pair's_order": {"agree": 9, "disagree": 0, "too_close_to_tell": 1}, "mean_difference": -1.4, "mean_absolute_difference_as_percent_of_the_mean_size": 2.0, "mean_absolute_difference_in_changes_between_members_as_percent_of_their_mean_size": 7.5}}}, {"quantity": "the gap, in eV", "methods_and_checks": [{"for": ["MgO alone"], "about": "DFT in VASP at 0 K, in small ordered cells, from structures that the learned potential PET-MAD proposed. Each functional has its own relaxations, but for the hybrids and any G₀W₀, which are on the r²SCAN+rVV10 structures. Of the checks against measurements that bear on such cells, HSE06 passed 1 and missed none, as the members' records say."}, {"for": ["3 and 1", "2 and 1", "1 and 1", "2 and 2"], "about": "DFT in VASP at 0 K, in small ordered cells, from structures that the learned potential PET-MAD proposed. Each functional has its own relaxations, but for the hybrids and any G₀W₀, which are on the r²SCAN+rVV10 structures. Of the checks against measurements that bear on such cells, HSE06 passed 1 and missed none, as the members' records say. None was of a superlattice."}], "members": [{"member": "MgO alone", "r²SCAN+rVV10": 5.75, "PBEsol": 4.65, "LDA": 5.04, "HSE06": 6.66, "dielectric-dependent hybrid": 8.11, "G₀W₀": 7.8}, {"member": "3 and 1", "r²SCAN+rVV10": 3.39, "PBEsol": 2.57, "LDA": 2.83, "HSE06": 4.59, "dielectric-dependent hybrid": 5.59}, {"member": "2 and 1", "r²SCAN+rVV10": 3.16, "PBEsol": 2.36, "LDA": 2.61, "HSE06": 4.37, "dielectric-dependent hybrid": 5.23}, {"member": "1 and 1", "r²SCAN+rVV10": 2.34, "PBEsol": 1.56, "LDA": 1.8, "HSE06": 3.55, "dielectric-dependent hybrid": 4.14}, {"member": "2 and 2", "r²SCAN+rVV10": 2.74, "PBEsol": 1.99, "LDA": 2.24, "HSE06": 3.95, "dielectric-dependent hybrid": 4.59}], "agreement": {"margin": 0.02, "all methods": {"on_each_member's_sign": {"agree": 5, "disagree": 0}, "on_each_pair's_order": {"agree": 10, "disagree": 0}}, "PBEsol against r²SCAN+rVV10": {"on_each_member's_sign": {"agree": 5, "disagree": 0}, "on_each_pair's_order": {"agree": 10, "disagree": 0}, "mean_difference": -0.85, "mean_absolute_difference_as_percent_of_the_mean_size": 24.5, "mean_absolute_difference_in_changes_between_members_as_percent_of_their_mean_size": 9.9}, "LDA against r²SCAN+rVV10": {"on_each_member's_sign": {"agree": 5, "disagree": 0}, "on_each_pair's_order": {"agree": 10, "disagree": 0}, "mean_difference": -0.572, "mean_absolute_difference_as_percent_of_the_mean_size": 16.5, "mean_absolute_difference_in_changes_between_members_as_percent_of_their_mean_size": 5.9}, "HSE06 against r²SCAN+rVV10": {"on_each_member's_sign": {"agree": 5, "disagree": 0}, "on_each_pair's_order": {"agree": 10, "disagree": 0}, "mean_difference": 1.15, "mean_absolute_difference_as_percent_of_the_mean_size": 33.0, "mean_absolute_difference_in_changes_between_members_as_percent_of_their_mean_size": 8.2}, "dielectric-dependent hybrid against r²SCAN+rVV10": {"on_each_member's_sign": {"agree": 5, "disagree": 0}, "on_each_pair's_order": {"agree": 10, "disagree": 0}, "mean_difference": 2.06, "mean_absolute_difference_as_percent_of_the_mean_size": 59.1, "mean_absolute_difference_in_changes_between_members_as_percent_of_their_mean_size": 19.7}}}, {"quantity": "1000 over the static permittivity normal to the layers", "methods_and_checks": ["DFT in VASP at 0 K, in small ordered cells, from structures that the learned potential PET-MAD proposed. Each functional has its own relaxations. Of the checks against measurements that bear on such cells, r²SCAN+rVV10 passed 2 and missed none, as the members' records say. None was of a superlattice. Measured films of about Mg₁₃Be₃O₁₆ have a permittivity of 18 (Lee and others), nearly twice MgO's, which this method misses: r²SCAN+rVV10 gives about 9.6, against MgO's 9.5."], "members": [{"member": "3 and 1", "r²SCAN+rVV10": 87.4, "PBEsol": 80.9, "LDA": 87.0}, {"member": "2 and 1", "r²SCAN+rVV10": 81.5, "PBEsol": 75.3, "LDA": 81.2}, {"member": "1 and 1", "r²SCAN+rVV10": 69.0, "PBEsol": 62.7, "LDA": 67.8}, {"member": "2 and 2", "r²SCAN+rVV10": 71.5, "PBEsol": 66.1, "LDA": 71.4}], "agreement": {"margin": 0.7, "all methods": {"on_each_member's_sign": {"agree": 4, "disagree": 0}, "on_each_pair's_order": {"agree": 6, "disagree": 0}}, "PBEsol against r²SCAN+rVV10": {"on_each_member's_sign": {"agree": 4, "disagree": 0}, "on_each_pair's_order": {"agree": 6, "disagree": 0}, "mean_difference": -6.1, "mean_absolute_difference_as_percent_of_the_mean_size": 7.9, "mean_absolute_difference_in_changes_between_members_as_percent_of_their_mean_size": 5.2}, "LDA against r²SCAN+rVV10": {"on_each_member's_sign": {"agree": 4, "disagree": 0}, "on_each_pair's_order": {"agree": 6, "disagree": 0}, "mean_difference": -0.5, "mean_absolute_difference_as_percent_of_the_mean_size": 0.6, "mean_absolute_difference_in_changes_between_members_as_percent_of_their_mean_size": 5.2}}}, {"quantity": "the permittivity between fields of ±1 MV/cm normal to the layers", "methods_and_checks": ["DFT in VASP at 0 K, in small ordered cells, from structures that the learned potential PET-MAD proposed. Each functional has its own relaxations. For such cells it has no check against measurements."], "members": [{"member": "3 and 1", "r²SCAN+rVV10": 11.5, "PBEsol": 12.4, "LDA": 11.5}, {"member": "2 and 1", "r²SCAN+rVV10": 12.3, "PBEsol": 13.3, "LDA": 12.3}, {"member": "1 and 1", "r²SCAN+rVV10": 14.4, "PBEsol": 15.9, "LDA": 14.8}, {"member": "2 and 2", "r²SCAN+rVV10": 13.5, "PBEsol": 15.1, "LDA": 14.0}], "agreement": {"margin": 0.4, "all methods": {"on_each_member's_sign": {"agree": 4, "disagree": 0}, "on_each_pair's_order": {"agree": 6, "disagree": 0}}, "PBEsol against r²SCAN+rVV10": {"on_each_member's_sign": {"agree": 4, "disagree": 0}, "on_each_pair's_order": {"agree": 6, "disagree": 0}, "mean_difference": 1.25, "mean_absolute_difference_as_percent_of_the_mean_size": 9.7, "mean_absolute_difference_in_changes_between_members_as_percent_of_their_mean_size": 26.3}, "LDA against r²SCAN+rVV10": {"on_each_member's_sign": {"agree": 4, "disagree": 0}, "on_each_pair's_order": {"agree": 6, "disagree": 0}, "mean_difference": 0.225, "mean_absolute_difference_as_percent_of_the_mean_size": 1.7, "mean_absolute_difference_in_changes_between_members_as_percent_of_their_mean_size": 19.2}}}]}